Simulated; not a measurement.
{"formula": "CsRh5Se8", "space_group": "C2/m", "property": "orbital make-up of the electronic states", "method": {"name": "r²SCAN, with Löwdin's projections of the states", "program": "our DFT code", "known_error": "In our tests on 61 crystals, our DFT code and VASP agreed within 0.05 eV on a centre and 1 point on a share nine times in ten, but another choice of orbitals often changes a share by 10 to 60% of itself, and typically moves a centre by 0.1 eV, or by 0.3 for an early metal's d and 0.7 for a metal's p."}, "notes": ["Our DFT code projects the states on free atoms' orbitals, made orthogonal by Löwdin's method, and our own script averages over energy, so counts and shares are approximate.", "A shell's centre is the mean energy of the middle 80% of its filled states, over all its element's atoms, and its marks are the means around their 10% and 90% points. Its count includes its share of the bonds, so a formally empty shell has one too.", "Energies are from the valence-band top, and states are counted down to −12 eV, or −17 for Cs 5p and Se 4p. A shell may have gaps between its marks, so its centre is a mean and needn't be a level. Weight in a distant band can pull a mark far out, and the centre too.", "The shares of the highest filled and the lowest empty state are means over any states that are degenerate with them. Those within 0.3 eV can differ, since a flatter band nearby can outweigh that state.", "The rest of the states lies in shells that aren't named, such as most elements' outer s, or in no orbital, as between the atoms. Most metals' empty p shells aren't projected on, so their neighbours' counts and shares take in part of that weight.", "The empty d shell of Cs isn't projected on, so the other atoms' shares take in part of that weight.", "These states are calculated without spin–orbit coupling, which would split Cs 5p and Se 4p."], "caution": "The crystal's structure or ground state is in some doubt; see the notes after the results.", "structure": {"cell": {"a": 19.11, "b": 3.706, "c": 8.958, "beta": 105.13}, "sites": [["Cs", "2a", 0, 0, 0], ["Rh", "2d", 0, 0.5, 0.5], ["Rh", "4i", 0.1603, 0, 0.4777], ["Rh", "4i", 0.2031, 0, 0.8276], ["Se", "4i", 0.0759, 0, 0.6407], ["Se", "4i", 0.2619, 0, 0.3452], ["Se", "4i", 0.3231, 0, 0.0131], ["Se", "4i", 0.411, 0, 0.6629]], "relaxed_in": "r²SCAN", "starting_structure": "a calculated one from the Alexandria database"}, "values": {"filled_shells": {"Cs 5p": {"electrons_per_atom": 6.0, "centre_eV": -9.33, "lower_mark_eV": -10.0, "upper_mark_eV": -8.8}, "Rh 4d": {"electrons_per_atom": 8.0, "centre_eV": -2.69, "lower_mark_eV": -5.1, "upper_mark_eV": -0.9}, "Se 4p": {"electrons_per_atom": 4.4, "centre_eV": -3.64, "lower_mark_eV": -5.8, "upper_mark_eV": -0.8}}, "shares_within_0.3_eV_of_the_valence_band_top_percent": {"Se 4p": 51, "Rh 4d": 46, "the rest": 3}, "shares_within_0.3_eV_of_the_conduction_band_bottom_percent": {"Rh 4d": 51, "Se 4p": 40, "the rest": 9}, "shares_of_the_highest_filled_state_percent": {"Se 4p": 59, "Rh 4d": 39, "the rest": 2}, "shares_of_the_lowest_empty_state_percent": {"Rh 4d": 55, "Se 4p": 35, "the rest": 10}}, "ground_state": {"method": "r²SCAN", "program": "our DFT code", "energy_above_hull_meV_per_atom": 0, "magnetic_order": "none"}, "notes_on_the_results": {"notes": ["The highest energy at which Cs 5p holds most of the states is −8.57 eV, and the next band begins 1.95 eV above that.", "The remaining notes are on the crystal's structure and ground state.", "In r²SCAN, a gap as narrow as this crystal's is often half the real one, or less."]}, "run_times": {"this_property": ["Our DFT code, r²SCAN single point with density of states (14 atoms, 256 k-points, 1,575-point k-mesh for the density of states): 1.7 min on 16 vCPUs (Intel Xeon)."]}}